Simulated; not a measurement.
{"formula": "Ti4NiIr3", "space_group": "I4/mmm", "property": "Mössbauer parameters", "of": {"nucleus": "193Ir"}, "method": {"name": "r²SCAN", "program": "dft", "known_error": "These runs use the DFT code's usual PAW data, as the ground state did."}, "notes": ["The hyperfine field rests on the calculated magnetic order, leaves out its orbital and dipolar parts, which can be as large, and isn't given as a value. It has hardly been tested at this nucleus, and may be several times off.", "Spin–orbit coupling is left out, which can move the gradients at and beside Ir. In our tests it moved some heavy elements' by next to nothing, and Bi's in Bi₂Se₃ by over half.", "The gradients are those of the magnetic state, whose order, uneven filling of the orbitals or slight distortion can give a site a gradient or an asymmetry that the structure's symmetry forbids."], "caution": "The crystal's structure or ground state is in some doubt; see the notes after the results.", "values": {"sites": {"Ir1": {"isomer_shift_mm_per_s": 2.22, "quadrupole_splitting_mm_per_s": 1.82, "Vzz_1e21_V_per_m2": 11.8, "asymmetry": 0, "Vzz_axis": "along c", "contact_hyperfine_field_T": null}, "Ir2": {"isomer_shift_mm_per_s": 1.38, "quadrupole_splitting_mm_per_s": 0.9, "Vzz_1e21_V_per_m2": 5.85, "asymmetry": 0, "Vzz_axis": "along c", "contact_hyperfine_field_T": null}}, "mean_isomer_shift_mm_per_s": 1.66}, "structure": {"cell": {"a": 4.144, "c": 13.539}, "sites": [["Ti", "8g", 0, 0.5, 0.123], ["Ni", "2a", 0, 0, 0], ["Ir", "2b", 0, 0, 0.5], ["Ir", "4e", 0, 0, 0.2477]], "relaxed_in": "r²SCAN", "starting_structure": "a calculated one from the Alexandria database"}, "ground_state": {"method": "r²SCAN", "program": "dft", "energy_above_hull_meV_per_atom": 47, "magnetic_order": "antiferromagnetic", "kind_of_order_is_decided_in_this_method": false}, "notes_on_the_results": {"notes": ["The parameters are for atoms at rest. Velocities are for the γ ray of 73 keV. The splitting has the sign of eQVzz, for the ground level's tabulated quadrupole moment Q of +751 mb (Stone, IAEA, INDC(NDS)-0833, 2021). A site's number counts its element's sites in the structure's order.", "At Ir1 the calculation gives a contact hyperfine field of size 15.9 T.", "At Ir2 the calculation gives a contact hyperfine field of size 3.3 T.", "By Löwdin's projections in the DFT code, Ir1's d orbitals hold 8.01 electrons, and dxy + dx²−y² − (dxz + dyz)/2 − dz² is −0.07, with z along the axis of Vzz; Ir2's d orbitals hold 7.99 electrons, and dxy + dx²−y² − (dxz + dyz)/2 − dz² is −0.06, with z along the axis of Vzz. These counts move charge from anions to cations, so they compare only between sites with like neighbours, and to about 0.03 electron. A positive imbalance makes Vzz more positive, but uneven p orbitals, which aren't counted, often outweigh it.", "The isomer shift is against Ir metal, from the density at the nucleus by a straight line that is fitted to the measured shifts of 7 sites. So few sites make the known error itself unsure, and five of them are complex ions, which we calculated in salts of our own choice.", "The remaining notes are on the crystal's structure and ground state.", "The magnetic order is undecided, since the lowest states are too close to rank with confidence. DFT often gives a metal weak moments that the real one lacks, so this one's may not be real."]}, "run_times": {"this_property": ["r²SCAN single point with electric field gradients (16 atoms, 768 k-points, spin-polarised): 1.9 min on 16 vCPUs (Intel Xeon).", "r²SCAN single point with electric field gradients on a coarser k-mesh as a check (16 atoms, 392 k-points, spin-polarised): 2.2 min on 4 vCPUs (Intel Xeon).", "r²SCAN single point (16 atoms, 392 k-points, spin-polarised): 33 s on 16 vCPUs (AMD EPYC).", "Together these used 49 vCPU-minutes."]}}